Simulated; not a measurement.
{"material": "amorphous SiO₂/largely crystalline HfO₂ with an oxide layer of 50% Ge and 50% Y", "family": "dipole layers between amorphous silica and largely crystalline hafnia", "design": {"dopant": "Y", "codopant": "Ge", "share": 50}, "added_cations_1e14_per_cm2": {"Ge": 3.63, "Y": 3.63}, "method": "Learned potentials made this structure. NEP89 quenched the two films, and PET-MAD relaxed them, and then, with every mass set to 25 u, melted the middle of the stack at 5000 K, held it at 3200 K for 4.5 ps, cooled it to 1400 K in 9 ps and then to 100 K, and relaxed it. r²SCAN at 500 eV (PAW, Γ point, dipole correction) then relaxed it for up to 12 steps, towards 0.12 eV/Å. Atoms tagged 0 stayed where the potentials put them, and those tagged 2 moved as one body. The undoped stacks' and crystalline oxides' values were calculated beforehand in the DFT code, with the same PAW files. A threshold shift is the vacuum step of a blank, which is the same stack with a layer of HfO₂, less this stack's.", "check_against_measurements": "This method missed its check: for six elements, differences between mean shifts were 0.32 V off, where 0.25 was allowed and predicting no change gives 0.44. That supports a large change's direction, and not its size. The other quantities are unchecked. No measured shift was compared for Ge. Measured with Y alone, in other stacks: −0.14 V for 0.1 nm of its oxide, and −0.22 V for 0.7 nm (Zheng et al., IEEE Transactions on Electron Devices, 2022).", "limits": "There is no silicon channel, gate metal or fixed charge, and the layer was put at the interface by hand. The potentials have no explicit long-range electrostatics. PET-MAD's energies favour large dipoles more than r²SCAN's do, so it probably exaggerates differences between layers. The slab's free faces can set its gap. The melt's height is fixed by an assumed volume for each oxide, which the added thickness mostly repeats.", "note": "This is one small glass. Its step scatters from glass to glass by 0.6 to 1.2 V, depending on the layer, so only the mean of many is a prediction. A state's shares are as the DFT code divides it among the atoms, and another division would give other shares.", "zero_of_the_shifts": "The blank only adds HfO₂ to HfO₂, which should shift nothing, yet its vacuum step lies 0.26 ± 0.05 V from that of the stack with no layer, for an unknown cause. So the zero of these shifts is unsure by about that much, and those from the blank were mostly more negative than the measured ones. This layer's mean shift is negative from the blank and positive from the stack with no layer, so the calculation doesn't show which way it moves a threshold.", "threshold_shift_of_all_cells_V": {"mean": -0.162, "standard_error": 0.073, "cells": 127, "mean_from_the_stack_with_no_layer": 0.098}, "r2SCAN": {"vacuum_step_hafnia_less_silica_eV": -1.092, "slab_gap_eV": 4.136, "highest_filled_state_shares": {"O": 0.96, "Si": 0.0, "Hf": 0.04, "Y": 0.0, "Ge": 0.0}, "lowest_empty_state_shares": {"O": 0.61, "Si": 0.02, "Hf": 0.26, "Y": 0.05, "Ge": 0.07}, "threshold_shift_V": -0.26, "largest_force_left_eV_per_angstrom": 1.631, "dopants": {"Ge": {"effective_coordination_number": 4.19, "oxygen_bond_angstrom": 1.785, "share_of_its_oxygens_on_Si": 0.2, "share_of_its_oxygens_on_Hf": 0.73}, "Y": {"effective_coordination_number": 5.31, "oxygen_bond_angstrom": 2.271, "share_of_its_oxygens_on_Si": 0.14, "share_of_its_oxygens_on_Hf": 0.95}}, "Si_O_Si_bridges": 43, "oxygens_on_one_Si": 10, "O_O_bonds": 0}, "structure_from_the_learned_potentials": {"cell_angstrom": [10.5, 10.5, 29.0], "elements": "O O O O Si O O Si O Si O Si O O O O O Si Si O O Si Si Si O Si O O O Si O O O Si Si O O O Si O Si O O Si O Si O O Si O O O O O Si O O O O O O Si O Si Si O O O Si O O Si O O Hf O O O O O Hf O Hf Hf O O O Hf Hf O Hf Hf O O Hf Hf O O O O O O O O O Hf O O Hf Hf O O O O O O O Hf O O O Hf Hf Hf O Hf Hf O O O Hf O O O Hf O O O Hf O Hf O Hf O O O O O O O O Y Y O O O Ge Ge O O O Y Y O Ge Ge", "tags": "1110101011001110101010100111111101010000011100000000000110011100111100011122121222121121222221111111221212212122121121211121112222122112211121221111111111111111111111", "positions_angstrom": [[3.09, 5.658, 11.812], [7.566, 7.918, 9.976], [8.495, 8.045, 12.556], [5.884, 2.443, 5.572], [0.24, 10.376, 10.559], [0.564, 1.267, 5.487], [7.152, 1.207, 12.168], [8.22, 1.629, 8.372], [9.02, 6.003, 9.239], [4.02, 5.164, 10.544], [4.979, 0.571, 7.338], [3.121, 4.092, 7.755], [6.399, 6.739, 12.312], [0.449, 9.076, 9.654], [2.445, 8.147, 12.82], [8.508, 2.124, 5.333], [1.332, 6.044, 13.948], [9.2, 8.319, 5.95], [1.497, 8.03, 9.039], [8.0, 7.351, 5.344], [5.611, 1.208, 9.709], [5.835, 0.018, 8.591], [7.185, 8.008, 11.594], [1.862, 1.843, 8.85], [3.276, 1.653, 5.704], [4.39, 7.748, 9.15], [8.309, 2.153, 9.891], [3.215, 4.859, 9.174], [0.135, 4.233, 10.38], [2.67, 6.554, 13.139], [9.142, 10.445, 10.862], [1.087, 6.481, 9.231], [7.012, 6.582, 7.621], [10.388, 5.824, 10.072], [3.934, 6.487, 6.242], [2.962, 8.305, 9.678], [9.583, 1.3, 7.569], [5.411, 6.386, 5.548], [4.66, 1.943, 6.522], [0.157, 7.94, 5.3], [6.974, 6.236, 6.019], [0.997, 10.149, 11.943], [3.116, 1.962, 9.846], [8.472, 1.356, 11.288], [1.915, 0.639, 7.758], [9.534, 1.0, 5.966], [1.792, 3.168, 7.887], [2.84, 7.321, 5.383], [8.152, 7.243, 8.581], [7.395, 0.229, 8.184], [2.162, 9.77, 5.497], [4.149, 7.168, 7.684], [7.429, 4.682, 5.701], [3.195, 5.057, 6.467], [1.643, 8.293, 5.88], [4.574, 1.175, 11.956], [4.884, 6.519, 10.114], [9.048, 9.944, 5.699], [7.467, 2.858, 7.614], [9.493, 2.144, 12.246], [4.771, 3.707, 10.869], [5.855, 0.292, 12.484], [4.41, 3.12, 7.611], [1.981, 0.748, 6.113], [4.537, 2.078, 10.589], [0.689, 1.303, 9.874], [5.378, 9.04, 9.016], [6.19, 9.323, 11.828], [7.337, 3.072, 6.006], [9.196, 7.953, 7.553], [1.437, 8.235, 7.477], [1.492, 9.398, 13.283], [7.692, 3.57, 20.072], [3.4, 2.135, 17.751], [2.443, 0.635, 23.272], [0.69, 7.034, 23.696], [0.975, 3.433, 17.794], [2.446, 9.882, 21.687], [8.784, 1.598, 18.536], [5.944, 9.889, 21.684], [9.442, 0.636, 23.27], [5.943, 7.362, 21.885], [2.338, 9.493, 19.66], [5.943, 0.639, 23.268], [0.636, 5.678, 19.127], [0.704, 3.261, 20.143], [5.943, 2.112, 21.878], [1.47, 2.018, 14.464], [7.694, 8.476, 22.168], [7.694, 4.594, 23.641], [5.943, 5.889, 23.273], [0.695, 3.222, 22.17], [4.194, 4.593, 23.644], [7.826, 0.185, 16.09], [5.852, 6.779, 14.208], [9.946, 7.369, 18.625], [6.302, 3.71, 17.791], [4.16, 3.844, 19.95], [6.037, 6.306, 18.563], [0.544, 0.944, 16.107], [0.693, 4.592, 23.641], [9.444, 7.357, 21.875], [8.806, 5.858, 15.003], [7.696, 7.036, 23.695], [5.161, 9.595, 16.818], [7.694, 3.226, 22.167], [2.443, 7.355, 21.881], [0.878, 0.582, 19.534], [4.192, 8.474, 22.171], [9.529, 4.102, 19.246], [7.694, 9.844, 23.643], [0.692, 9.841, 23.638], [7.988, 8.926, 19.904], [2.443, 2.105, 21.88], [7.801, 2.975, 15.068], [8.776, 4.097, 17.286], [4.191, 7.034, 23.7], [9.354, 0.004, 19.612], [9.444, 2.108, 21.88], [10.476, 6.592, 11.489], [8.591, 5.903, 19.047], [2.214, 4.403, 19.325], [4.193, 3.225, 22.169], [5.978, 4.586, 19.593], [4.031, 8.498, 19.998], [1.421, 1.467, 17.773], [2.443, 5.885, 23.273], [5.943, 4.64, 21.686], [4.192, 1.785, 23.696], [4.194, 9.843, 23.645], [7.524, 5.826, 17.137], [7.692, 1.786, 23.693], [9.441, 9.885, 21.685], [0.093, 3.535, 15.093], [7.588, 2.25, 16.962], [9.444, 4.634, 21.683], [0.693, 1.783, 23.699], [5.507, 0.384, 19.053], [9.886, 6.835, 13.305], [2.756, 3.19, 15.259], [9.443, 5.888, 23.267], [0.736, 8.375, 20.005], [0.694, 8.471, 22.167], [2.445, 4.634, 21.688], [9.939, 9.458, 18.073], [2.842, 10.283, 17.901], [5.578, 0.215, 14.069], [6.103, 5.437, 15.656], [3.03, 5.04, 17.55], [3.92, 6.504, 14.179], [0.289, 7.156, 16.852], [4.464, 3.744, 16.443], [5.999, 8.738, 18.994], [1.455, 2.963, 12.686], [2.123, 0.104, 14.13], [5.616, 1.624, 16.47], [6.268, 10.035, 15.515], [0.014, 3.535, 11.967], [0.203, 8.658, 14.073], [8.212, 7.676, 17.185], [9.436, 4.655, 12.924], [1.223, 5.161, 16.25], [9.58, 9.192, 16.025], [6.645, 8.394, 14.93], [9.02, 4.108, 14.624], [4.533, 0.689, 17.668]]}, "structure_after_r2SCAN": {"cell_angstrom": [10.5, 10.5, 29.0], "elements": "O O O O Si O O Si O Si O Si O O O O O Si Si O O Si Si Si O Si O O O Si O O O Si Si O O O Si O Si O O Si O Si O O Si O O O O O Si O O O O O O Si O Si Si O O O Si O O Si O O Hf O O O O O Hf O Hf Hf O O O Hf Hf O Hf Hf O O Hf Hf O O O O O O O O O Hf O O Hf Hf O O O O O O O Hf O O O Hf Hf Hf O Hf Hf O O O Hf O O O Hf O O O Hf O Hf O Hf O O O O O O O O Y Y O O O Ge Ge O O O Y Y O Ge Ge", "tags": "1110101011001110101010100111111101010000011100000000000110011100111100011122121222121121222221111111221212212122121121211121112222122112211121221111111111111111111111", "positions_angstrom": [[3.357, 5.747, 11.754], [7.638, 8.011, 9.954], [8.619, 8.147, 12.554], [5.884, 2.443, 5.572], [0.356, 10.377, 10.529], [0.564, 1.267, 5.487], [7.324, 1.364, 12.188], [8.22, 1.629, 8.372], [8.989, 5.99, 9.242], [4.168, 5.165, 10.46], [4.979, 0.571, 7.338], [3.121, 4.092, 7.755], [6.47, 6.919, 12.269], [0.465, 9.05, 9.641], [2.94, 8.317, 12.768], [8.508, 2.124, 5.333], [1.596, 6.258, 13.681], [9.2, 8.319, 5.95], [1.505, 7.985, 9.028], [8.0, 7.351, 5.344], [5.626, 1.19, 9.715], [5.835, 0.018, 8.591], [7.324, 8.153, 11.577], [1.862, 1.843, 8.85], [3.276, 1.653, 5.704], [4.42, 7.733, 9.141], [8.395, 2.123, 9.886], [3.249, 4.865, 9.167], [0.187, 4.269, 10.356], [2.996, 6.7, 13.018], [9.307, 10.473, 11.017], [1.075, 6.43, 9.099], [7.012, 6.582, 7.621], [10.397, 5.838, 10.018], [3.934, 6.487, 6.242], [2.97, 8.206, 9.706], [9.583, 1.3, 7.569], [5.411, 6.386, 5.548], [4.66, 1.943, 6.522], [0.157, 7.94, 5.3], [6.974, 6.236, 6.019], [1.381, 10.191, 11.742], [3.136, 1.934, 9.853], [8.661, 1.434, 11.323], [1.915, 0.639, 7.758], [9.534, 1.0, 5.966], [1.792, 3.168, 7.887], [2.84, 7.321, 5.383], [8.152, 7.243, 8.581], [7.395, 0.229, 8.184], [2.162, 9.77, 5.497], [4.149, 7.168, 7.684], [7.429, 4.682, 5.701], [3.195, 5.057, 6.467], [1.643, 8.293, 5.88], [4.713, 1.276, 12.011], [5.041, 6.49, 10.0], [9.048, 9.944, 5.699], [7.467, 2.858, 7.614], [9.733, 2.219, 12.221], [4.869, 3.702, 10.792], [6.043, 0.445, 12.513], [4.41, 3.12, 7.611], [1.981, 0.748, 6.113], [4.572, 2.081, 10.581], [0.68, 1.323, 9.835], [5.373, 9.046, 9.019], [6.359, 9.486, 11.832], [7.337, 3.072, 6.006], [9.196, 7.953, 7.553], [1.437, 8.235, 7.477], [1.872, 9.524, 13.118], [8.61, 3.968, 19.732], [3.827, 2.735, 17.841], [3.356, 0.908, 22.972], [1.604, 7.307, 23.396], [1.509, 3.985, 17.467], [3.36, 10.155, 21.388], [9.578, 1.766, 18.226], [6.857, 10.162, 21.384], [10.355, 0.91, 22.97], [6.857, 7.635, 21.585], [3.29, 9.952, 19.365], [6.856, 0.912, 22.969], [1.546, 6.005, 19.127], [1.602, 3.446, 19.766], [6.856, 2.385, 21.579], [2.066, 2.28, 14.31], [8.607, 8.749, 21.868], [8.607, 4.867, 23.341], [6.856, 6.162, 22.973], [1.608, 3.495, 21.87], [5.108, 4.866, 23.345], [8.328, 0.45, 15.877], [6.043, 6.988, 14.177], [11.062, 7.679, 18.241], [6.986, 4.032, 17.61], [5.081, 4.264, 19.689], [6.948, 6.788, 18.326], [1.044, 1.396, 15.998], [1.606, 4.865, 23.341], [10.357, 7.63, 21.575], [9.364, 6.083, 14.955], [8.61, 7.309, 23.395], [5.878, 9.998, 16.968], [8.607, 3.499, 21.867], [3.356, 7.628, 21.582], [1.661, 0.885, 19.421], [5.105, 8.747, 21.872], [10.481, 4.553, 18.938], [8.607, 10.117, 23.343], [1.605, 10.114, 23.339], [8.757, 9.3, 19.661], [3.356, 2.378, 21.58], [8.372, 3.099, 14.949], [9.405, 4.364, 16.926], [5.104, 7.308, 23.4], [10.206, 0.224, 19.358], [10.358, 2.381, 21.58], [10.544, 6.72, 11.359], [9.567, 6.319, 18.542], [3.147, 4.661, 19.022], [5.106, 3.498, 21.87], [6.875, 5.02, 19.319], [4.784, 8.624, 19.738], [1.908, 1.987, 17.732], [3.356, 6.158, 22.974], [6.856, 4.913, 21.386], [5.106, 2.058, 23.396], [5.108, 10.116, 23.345], [8.365, 6.398, 16.831], [8.605, 2.059, 23.394], [10.354, 10.158, 21.385], [0.757, 3.788, 14.889], [8.229, 2.58, 16.865], [10.357, 4.908, 21.384], [1.606, 2.056, 23.399], [5.32, 0.656, 19.312], [10.134, 7.018, 13.216], [3.45, 3.391, 15.055], [10.356, 6.161, 22.967], [1.759, 8.738, 19.684], [1.607, 8.744, 21.867], [3.359, 4.907, 21.389], [10.862, 9.75, 17.795], [3.338, 10.821, 17.446], [5.866, 0.357, 14.124], [6.699, 5.693, 15.46], [3.859, 5.391, 17.274], [4.108, 6.456, 14.222], [1.429, 7.275, 16.617], [5.209, 4.075, 16.224], [6.683, 9.181, 18.956], [1.765, 3.068, 12.489], [2.395, 0.257, 13.995], [6.134, 1.969, 16.548], [6.771, 10.214, 15.473], [0.216, 3.632, 11.974], [0.56, 8.826, 13.868], [9.243, 8.113, 16.716], [9.756, 4.774, 12.956], [2.158, 5.414, 15.808], [10.302, 9.896, 15.761], [6.905, 8.517, 15.003], [9.599, 4.312, 14.77], [4.968, 1.138, 17.63]]}, "run_times": ["melt and quench of 2 cells with the learned potential PET-MAD, 64 runs (166 atoms): 2,985 to 5,822 s each on 4 vCPUs (AMD EPYC, Intel Xeon).", "r²SCAN relaxation, 128 runs (166 atoms): 103 to 894 s each on 16 vCPUs (AMD EPYC, Intel Xeon).", "HSE06 single point, 4 runs (166 atoms): 470 to 863 s each on 16 vCPUs (AMD EPYC, Intel Xeon)."]}